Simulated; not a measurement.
{"formula": "Sr2AuRhO6", "space_group": "C2/m", "property": "dielectric response", "method": {"name": "PBEsol+U (U = 3.5 eV on Rh) perturbation theory, at 0 K, in its magnetic order", "program": "dft", "known_error": "In our tests of PBEsol on magnetic insulators, nearly all with a U, the electronic permittivity was typically 17% above the measured one (17 crystals, whose mean errors ran from 5 to 40%), and the static one typically 15% off, mostly too high, and at worst by about 43% (19, many measured at room temperature), but no tested crystal had a moment on a 4d or 5d metal."}, "notes": ["The indices and the reflectance, at normal incidence, hold well below the gap and above the vibrations, and the polarisability is by Clausius and Mossotti's relation. A single permittivity is a mean over directions, and the single index and the reflectance follow from the mean electronic permittivity. The principal indices are listed lowest first, and the birefringence is their spread.", "Tensors have x along a and y in the plane of a and b, and a Born tensor is that of the atom at its site's listed position, with a row for each direction of the field. An element's sites are numbered in the structure's order.", "The listed frequencies are harmonic, at Γ and transverse, with each degenerate set given once. Stability away from Γ wasn't calculated.", "The values leave out spin–orbit coupling.", "The remaining notes are on the crystal's structure and ground state.", "The magnetic orders were compared without spin–orbit coupling, which is strong on Rh, and can change which is lowest.", "r²SCAN can choose the wrong magnetic order, or give one to a crystal that really has none."], "caution": "Some of these results are doubtful; see the notes after them.", "values": {"static_permittivity": 18.1, "electronic_permittivity": 9.58, "ionic_permittivity": 8.48, "refractive_index": 3.09, "principal_refractive_indices": [2.696, 3.122, 3.422], "birefringence": 0.726, "reflectance_below_the_gap": 0.262, "electronic_polarisability_Å3_per_formula_unit": 24.0, "static_permittivity_tensor": [[15.4, 0, 0.6], [0, 21.4, 0], [0.6, 0, 17.3]], "electronic_permittivity_tensor": [[7.38, 0, 0.71], [0, 9.75, 0], [0.71, 0, 11.6]], "born_charges_e": [{"site": "Sr", "mean": 2.73, "tensor": [[3.18, 0, 0.41], [0, 2.39, 0], [0.72, 0, 2.62]]}, {"site": "Au", "mean": 2.17, "tensor": [[-0.7, 0, 0], [0, 3.42, 0], [1.34, 0, 3.79]]}, {"site": "Rh", "mean": 4.73, "tensor": [[5.04, 0, -0.03], [0, 5.14, 0], [-2.42, 0, 4.0]]}, {"site": "O1", "mean": -2.22, "tensor": [[-2.41, 0, -1.03], [0, -1.71, 0], [-0.82, 0, -2.54]]}, {"site": "O2", "mean": -1.98, "tensor": [[-1.47, 0.64, 0.32], [0.52, -2.48, -1.22], [0.32, -1.18, -1.99]]}], "infrared_active_frequencies_cm-1": [104, 130, 146, 182, 182, 232, 264, 289, 295, 366, 453, 484, 598, 622, 640], "permittivity_that_each_adds": [1.34, 0.75, 0.11, 1.45, 0.95, 0.04, 0.77, 0.18, 0.82, 0.34, 0.09, 0.25, 0.57, 0.34, 0.48], "other_optical_frequencies_cm-1": [126, 130, 169, 186, 213, 254, 348, 369, 402, 623, 629, 677], "highest_polar_longitudinal_frequency_cm-1": 690}, "structure": {"cell": {"a": 10.674, "b": 5.41, "c": 5.145, "beta": 111.67}, "sites": [["Sr", "4i", 0.2313, 0, 0.7111], ["Au", "2a", 0, 0, 0], ["Rh", "2d", 0, 0.5, 0.5], ["O", "4i", 0.3273, 0, 0.2266], ["O", "8j", 0.0773, 0.2467, 0.3068]], "relaxed_in": "r²SCAN", "starting_structure": "a calculated one from the Alexandria database"}, "ground_state": {"method": "r²SCAN", "program": "dft", "energy_above_hull_meV_per_atom": 60, "magnetic_order": "antiferromagnetic", "kind_of_order_is_decided_in_this_method": false}, "notes_on_the_results": {"notes": ["In r²SCAN the gap is under 0.3 eV, so the crystal was relaxed again in PBEsol+U, with a U of 3.5 eV on Rh. These results are for that crystal, and the structure that is given is the one from which it began. The new cell is 1.6% smaller, and its gap on the k-mesh is 0.25 eV.", "The k-mesh may be coarse for the vibrations. It wasn't refined further, since a small error in their forces would change the static permittivity by under 4%.", "The least direct gap is only 0.40 eV in PBEsol+U, whose gaps are usually too narrow, so the electronic permittivity and the figures that grow with it may be too large. In our tests r²SCAN's ε∞ was 7% above measurement in GaAs, but 29% in Cu₂O, whose band edge has d states.", "Of the 8.48 that the ions add to the mean permittivity, 1.45 comes from the vibration at 182 cm⁻¹ (kinetic energy 51% Sr, 25% Rh and 21% O), 1.34 from that at 104 cm⁻¹ (64% Sr and 18% Au) and 0.95 from that at 182 cm⁻¹ (70% O and 26% Au). The polar vibrations' mean frequency, weighted by what each adds and taken over inverse squares, is 175 cm⁻¹.", "The lowest optical vibration's kinetic energy is 64% Sr and 18% Au, and the highest one's 100% O.", "With so narrow a gap the electronic permittivity can be far off.", "The structure's symmetry forbids piezoelectricity.", "A separate calculation in HSE06, on the structure that is given, gave a mean electronic permittivity of 6.17. HSE06 was usually the nearer to measurement in our tests on magnets, so this record's electronic permittivity and indices may be too high by more than its known error says. But with so narrow a gap HSE06's can be far off too.", "The remaining notes are on the crystal's structure and ground state.", "The magnetic order is undecided, since the lowest states are too close to rank with confidence.", "The gap depends on the order: in r²SCAN and on the same k-points, another state, with a net moment of 2.0 μB per formula unit, has a gap that is 0.11 eV narrower.", "Without a U, the gap in r²SCAN of a compound with moments on an open d shell can be several times too narrow."]}, "run_times": {"this_property": ["PBEsol+U single point, 12 runs (20 atoms, spin-polarised): from 8 s (24 k-points, light settings) to 26 s (36 k-points) on 4 vCPUs (Intel Xeon), summing to 3.2 min.", "PBEsol+U single point, 2 runs (20 atoms, spin-polarised): 13 s (144 k-points) and 25 s (192 k-points) on 16 vCPUs (Intel Xeon).", "PBEsol+U search for the lowest filling of the orbitals, 2 runs (20 atoms, 12 k-points, spin-polarised, light settings): 9 to 61 s each on 4 vCPUs (Intel Xeon).", "PBEsol+U relaxation (20 atoms, 72 k-points, spin-polarised, 6 steps): 29 s on 16 vCPUs (Intel Xeon).", "PBEsol+U single point with band energies, 2 runs (20 atoms, 144 k-points, spin-polarised): 27 s (bands at 21 k-points) and 35 s (bands at 158 k-points) on 16 vCPUs (Intel Xeon).", "PBEsol+U DFPT Γ-point phonons, permittivity and Born charges with their ground state (20 atoms, 144 k-points, further k-points of its own for the field's response, spin-polarised): 10 min on 16 vCPUs (Intel Xeon).", "Together these used 3.6 vCPU-hours."]}}